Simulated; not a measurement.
{"formula": "K4CrNp3S8", "space_group": "R-3m", "property": "relaxed structure and formation energy", "method": {"name": "r²SCAN+rVV10", "program": "dft", "known_error": "On compounds of Pa to Cm in our tests, with or without rVV10, it missed over 50 measured formation enthalpies by 0.07 to 0.08 eV per atom and 147 volumes by 2.2% on average."}, "notes": ["A learned potential took the relaxation's first steps, and DFT finished it. No distortion of lower symmetry was looked for, except any that an order of spins or orbitals brings, so the crystal may be unstable against one.", "The values with spin–orbit coupling rest on a further run, with no atom moved and the spins started along c. All the others leave it out. With Pa to Cm we haven't tested the coupling's effect on the formation energy against measurement, and it can differ much between functionals and between programs.", "The hull is built from a list of measured and predicted phases of these elements, in the same method. Most of those were relaxed by a learned potential and then loosely by DFT, which in a few left the potential's cell as it was.", "In our tests the cohesive energies of 22 transition metals missed by 0.4 eV per atom on average, and a compound carries its elements' errors in proportion.", "In our tests the cohesive energies of Th to Cm missed by up to 1 eV per atom.", "A label such as K1 counts that element's sites, in the structure's order.", "The formation energy is relative to bcc K, antiferromagnetic bcc Cr, α-Np and orthorhombic S₈.", "Our list of phases has no other structure of this formula, so none was compared.", "A partly filled 5f shell has several states in r²SCAN, and a calculation can end in one that is up to 0.1 eV per atom above the lowest, with another gap and another ranking of the magnetic orders.", "The moments on neptunium are the spins alone, without the orbital moment, which opposes the spin and is usually as large or larger. The real moments on neptunium, and their order, may be quite different, or they may vanish.", "Neptunium has no stable isotope, so this crystal is radioactive.", "r²SCAN+rVV10 can choose the wrong magnetic order, or give one to a crystal that really has none."], "caution": "Some of these results are doubtful; see the notes after them.", "values": {"formation_energy_eV_per_atom": -1.726, "energy_above_hull_meV_per_atom": 50, "cohesive_energy_eV_per_atom": 4.65, "band_gap_eV": 0.06, "density_g_per_cm3": 4.82, "volume_Å3_per_atom": 25.33, "magnetic_order": "ferromagnetic", "kind_of_order_is_decided_in_this_method": false, "net_moment_μB_per_formula_unit": 15.0, "formation_energy_with_spin_orbit_eV_per_atom": -1.697, "band_gap_with_spin_orbit_eV": 0.0, "dimensions_of_bonding": 3, "is_polar": false, "nearest_neighbours_Å": {"Cr–S": 2.62, "Np–S": 2.79, "K–S": 3.12}, "neighbours": {"K1": "6 S at 3.29 Å [KS₆ octahedron, angles 80 to 100°]", "K2": "6 S (2 at 3.12 and 4 at 3.14 Å) [KS₆ octahedron, angles 74 to 106°]", "Cr": "6 S at 2.62 Å [CrS₆ octahedron]", "Np": "6 S at 2.79 Å [NpS₆ octahedron, angles 81 to 99°]", "S1": "3 Np at 2.79 Å and 3 K at 3.12 Å", "S2": "1 Cr at 2.62 Å, 2 Np at 2.79 Å and 3 K (2 at 3.14 and 1 at 3.29 Å)"}, "lowest_mixture_of_other_formulas": [{"formula": "KNpS2", "space_group": "R-3m", "share_of_atoms": 0.75, "formation_energy_eV_per_atom": -1.941, "structure_is_from": "Alexandria"}, {"formula": "KCrS2", "space_group": "R-3m", "share_of_atoms": 0.25, "formation_energy_eV_per_atom": -1.281, "structure_is_from": "the Materials Project"}], "energy_above_that_mixture_meV_per_atom": 50}, "structure": {"cell": {"a": 8.014, "c": 21.855}, "sites": [["K", "3a", 0, 0, 0], ["K", "9e", 0.5, 0, 0], ["Cr", "3b", 0, 0, 0.5], ["Np", "9d", 0.5, 0, 0.5], ["S", "6c", 0, 0, 0.2376], ["S", "18h", 0.1567, 0.8433, 0.5665]], "relaxed_in": "r²SCAN+rVV10", "before_relaxation": {"source": "a calculated one from the Alexandria database", "space_group": "R-3m", "cell": {"a": 7.996, "c": 22.03}, "sites": [["K", "3a", 0, 0, 0], ["K", "9e", 0.5, 0, 0], ["Cr", "3b", 0, 0, 0.5], ["Np", "9d", 0.5, 0, 0.5], ["S", "6c", 0, 0, 0.2347], ["S", "18h", 0.1611, 0.8389, 0.5649]]}}, "notes_on_the_results": {"notes": ["Through its 6 S, Cr shares edges with 6 Np. Through its 6 S, Np shares edges with 2 Cr and 4 Np. That count leaves out K.", "The magnetic order is undecided, since the lowest states are too close to rank with confidence.", "The Cr ions lie on a symmetry axis and, by a rough count from the net moment, may have their d level partly filled, and no run started from a Jahn–Teller distortion that alternates from ion to ion. So r²SCAN+rVV10 could have missed a gap that needs such a distortion, or an order of the orbitals or charges.", "Whether the band gap is direct is left open, since the calculated cell is nearly 4 copies of a smaller one, whose bands it folds together. r²SCAN puts the filled 5f levels of neptunium too high and the empty ones too low, so the real gap may be much wider than r²SCAN's.", "With spin–orbit coupling it has no gap, as the valence and conduction bands, of both spins together, overlap by at least 0.02 eV."]}, "run_times": {"relaxation_and_ground_state": ["The learned potential PET-OMat, first guess at the structure, which DFT may not use (16 atoms): 10 s on 4 vCPUs (Intel Xeon).", "r²SCAN+rVV10 single point (16 atoms, 3×3×3 k-mesh, spin-polarised): 90 s on 4 vCPUs (Intel Xeon).", "r²SCAN+rVV10 single point, 15 runs (spin-polarised): from 42 s (16 atoms, 128 k-points, light settings) to 12 min (32 atoms, 392 k-points) on 16 vCPUs (Intel Xeon), summing to 53 min.", "r²SCAN+rVV10 relaxation (16 atoms, 100 k-points, spin-polarised, 6 steps): 2.6 min on 16 vCPUs (AMD EPYC).", "r²SCAN+rVV10 single point with band energies, 3 runs (16 atoms, spin-polarised): from 56 s (4×4×4 k-mesh, bands at 10 k-points) to 3.0 min (784 k-points, bands at 65 k-points) on 16 vCPUs (Intel Xeon), summing to 6.6 min.", "r²SCAN+rVV10+SOC single point with band energies (16 atoms, 4×4×4 k-mesh, bands at 10 k-points): 4.3 min on 16 vCPUs (Intel Xeon).", "Together these used 18 vCPU-hours."]}}